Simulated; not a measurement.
{"formula": "C4H6K2MoO11", "space_group": "P2_1", "property": "electric field gradients and quadrupole couplings", "method": {"name": "r²SCAN+U+rVV10 (U = 2.7 eV on Mo)", "program": "dft", "known_error": "In our tests on 74 crystals, none a known magnet or with a U, 83 quadrupole couplings lay typically 10% from the measured ones, but small ones can be far off, and in four salts with nearly degenerate d orbitals Fe's Mössbauer splittings were mostly 1.6 to 3 times too large."}, "notes": ["The gradients are for atoms at rest. Vzz is the tensor's principal value of largest size. A coupling is the size of eQVzz/h, for the isotope's tabulated quadrupole moment Q (Stone, IAEA, INDC(NDS)-0833, 2021). A site's number counts its element's sites in the structure's order.", "Our tests had no ²H. Where water or a CH₃, NH₃ or NH₄ group turns, a measured coupling is an average, and can be far smaller.", "The remaining notes are on the crystal's structure and ground state.", "In our tests on oxides, the gap in r²SCAN with a U missed measured ones by 0.5 eV on average, and was about as often too wide as too narrow."], "caution": "Some of these results are doubtful; see the notes after them.", "values": {"sites": {"K1": {"Vzz_1e21_V_per_m2": 1.45, "asymmetry": 0.79, "Vzz_axis": "at 72° to its shortest bond (to O)", "isotope": "39K", "quadrupole_coupling_size_MHz": 2.12, "highest_NQR_line_MHz": 1.16}, "K2": {"Vzz_1e21_V_per_m2": -1.46, "asymmetry": 0.84, "Vzz_axis": "towards a neighbouring O", "isotope": "39K", "quadrupole_coupling_size_MHz": 2.13, "highest_NQR_line_MHz": 1.18}, "Mo": {"Vzz_1e21_V_per_m2": 10.0, "asymmetry": 0.23, "isotope": "95Mo", "quadrupole_coupling_size_MHz": 5.33, "highest_NQR_line_MHz": 1.58}, "H1": {"Vzz_1e21_V_per_m2": 3.51, "asymmetry": 0.12, "isotope": "2H", "quadrupole_coupling_size_MHz": 0.243, "highest_NQR_line_MHz": 0.19}, "H2": {"Vzz_1e21_V_per_m2": 4.02, "asymmetry": 0.12, "isotope": "2H", "quadrupole_coupling_size_MHz": 0.278, "highest_NQR_line_MHz": 0.216}, "H3": {"Vzz_1e21_V_per_m2": 2.59, "asymmetry": 0.06, "isotope": "2H", "quadrupole_coupling_size_MHz": 0.179, "highest_NQR_line_MHz": 0.137}, "H4": {"Vzz_1e21_V_per_m2": 1.9, "asymmetry": 0.18, "isotope": "2H", "quadrupole_coupling_size_MHz": 0.131, "highest_NQR_line_MHz": 0.104}, "H5": {"Vzz_1e21_V_per_m2": 2.7, "asymmetry": 0.03, "isotope": "2H", "quadrupole_coupling_size_MHz": 0.186, "highest_NQR_line_MHz": 0.141}, "H6": {"Vzz_1e21_V_per_m2": 2.68, "asymmetry": 0.04, "isotope": "2H", "quadrupole_coupling_size_MHz": 0.185, "highest_NQR_line_MHz": 0.141}, "C1": {"Vzz_1e21_V_per_m2": 3.17, "asymmetry": 0.35}, "C2": {"Vzz_1e21_V_per_m2": 4.0, "asymmetry": 0.44}, "C3": {"Vzz_1e21_V_per_m2": -1.1, "asymmetry": 0.82}, "C4": {"Vzz_1e21_V_per_m2": 3.98, "asymmetry": 0.76}, "O1": {"Vzz_1e21_V_per_m2": 26.2, "asymmetry": 0.66, "isotope": "17O", "quadrupole_coupling_size_MHz": 16.2, "highest_NQR_line_MHz": 4.54}, "O2": {"Vzz_1e21_V_per_m2": 15.0, "asymmetry": 0.46, "isotope": "17O", "quadrupole_coupling_size_MHz": 9.27, "highest_NQR_line_MHz": 2.68}, "O3": {"Vzz_1e21_V_per_m2": -10.2, "asymmetry": 0.95, "isotope": "17O", "quadrupole_coupling_size_MHz": 6.29, "highest_NQR_line_MHz": 1.68}, "O4": {"Vzz_1e21_V_per_m2": 27.1, "asymmetry": 0.57, "isotope": "17O", "quadrupole_coupling_size_MHz": 16.8, "highest_NQR_line_MHz": 4.77}, "O5": {"Vzz_1e21_V_per_m2": -14.1, "asymmetry": 0.79, "isotope": "17O", "quadrupole_coupling_size_MHz": 8.75, "highest_NQR_line_MHz": 2.4}, "O6": {"Vzz_1e21_V_per_m2": -2.27, "asymmetry": 0.11, "isotope": "17O", "quadrupole_coupling_size_MHz": 1.41, "highest_NQR_line_MHz": 0.421}, "O7": {"Vzz_1e21_V_per_m2": 27.2, "asymmetry": 0.58, "isotope": "17O", "quadrupole_coupling_size_MHz": 16.8, "highest_NQR_line_MHz": 4.77}, "O8": {"Vzz_1e21_V_per_m2": 26.0, "asymmetry": 0.63, "isotope": "17O", "quadrupole_coupling_size_MHz": 16.1, "highest_NQR_line_MHz": 4.53}, "O9": {"Vzz_1e21_V_per_m2": 12.0, "asymmetry": 0.1, "isotope": "17O", "quadrupole_coupling_size_MHz": 7.42, "highest_NQR_line_MHz": 2.22}, "O10": {"Vzz_1e21_V_per_m2": -11.3, "asymmetry": 0.65, "isotope": "17O", "quadrupole_coupling_size_MHz": 7.0, "highest_NQR_line_MHz": 1.96}, "O11": {"Vzz_1e21_V_per_m2": -14.7, "asymmetry": 0.12, "isotope": "17O", "quadrupole_coupling_size_MHz": 9.11, "highest_NQR_line_MHz": 2.73}}}, "structure": {"cell": {"a": 7.12, "b": 10.497, "c": 7.443, "beta": 95.03}, "sites": [["K", "2a", 0.0887, 0, 0.287], ["K", "2a", 0.3612, 0.2781, 0.0071], ["Mo", "2a", 0.0948, 0.9079, 0.7708], ["H", "2a", 0.1021, 0.1896, 0.6681], ["H", "2a", 0.1792, 0.2896, 0.5495], ["H", "2a", 0.2096, 0.7038, 0.3338], ["H", "2a", 0.3098, 0.5969, 0.8299], ["H", "2a", 0.3814, 0.4399, 0.4044], ["H", "2a", 0.5105, 0.5735, 0.3409], ["C", "2a", 0.2087, 0.6004, 0.3117], ["C", "2a", 0.2193, 0.576, 0.1108], ["C", "2a", 0.3891, 0.544, 0.4106], ["C", "2a", 0.424, 0.5826, 0.6051], ["O", "2a", 0.005, 0.247, 0.1524], ["O", "2a", 0.0401, 0.55, 0.3667], ["O", "2a", 0.1099, 0.4909, 0.0404], ["O", "2a", 0.1352, 0.3074, 0.2883], ["O", "2a", 0.1614, 0.2738, 0.6754], ["O", "2a", 0.2271, 0.8678, 0.6002], ["O", "2a", 0.2532, 0.0345, 0.9031], ["O", "2a", 0.2742, 0.9082, 0.9838], ["O", "2a", 0.2776, 0.5682, 0.6988], ["O", "2a", 0.3364, 0.636, 0.0284], ["O", "2a", 0.4234, 0.1217, 0.3288]], "relaxed_in": "r²SCAN+U+rVV10 (U = 2.7 eV on Mo)", "starting_structure": "a measured one from the Crystallography Open Database"}, "ground_state": {"method": "r²SCAN+U+rVV10", "program": "dft", "energy_above_hull_meV_per_atom": 340, "magnetic_order": "none"}, "notes_on_the_results": {"notes": ["Where the asymmetry is near 1, Vzz's sign and axis say little."]}, "run_times": {"this_property": ["r²SCAN+U+rVV10 single point with electric field gradients (48 atoms, 72 k-points): 38 s on 16 vCPUs (AMD EPYC)."]}}